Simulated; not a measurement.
{"material": "amorphous Ge₂₄Ga₁₃S₃₇.₈Te₂₅.₂", "family": "chalcogenide glasses", "design": {"Ge": 24, "As": 0, "Sb": 0, "Si": 0, "Ga": 13, "chalcogens": {"S": 60, "Te": 40}}, "nominal_atomic_percent": {"Ge": 24, "Ga": 13, "S": 37.8, "Te": 25.2}, "method": "A learned potential (a NEP fitted to r²SCAN-D3) cooled 16 melts of about 400 atoms from 1400 K at 0.5 K/ps in LAMMPS. The melts were cooled under 0.1 GPa, which was then released. The densities and neighbours are the potential's, at 300 K, over the 16 that stayed amorphous. The mean coordination counts an atom's neighbours, which lie within 1.18 times the sum of the covalent radii. The neighbours are counted in the same way. The rest are means over small cells, which the potential quenched faster. r²SCAN-D3 in the DFT code relaxed the atoms without spin, in a cell whose volume the potential had set, and HSE06 was run on the result. A gap lies between a cell's highest filled and lowest empty levels at Γ. The gap without tail states leaves about four orbitals per hundred atoms out of each band. The formation energy is from the elements' crystals, with no correction. The quench is many orders of magnitude faster than any real melt's, and the glass has no hydrogen or pores, so a deposited film may be denser or lighter. This composition may crystallise or unmix when it is really melted. In tests r²SCAN-D3 lowered the potential's resting cells by 20 to 75 meV/atom, so the potential's structures are approximate.", "check_against_measurements": {"summary": "This method's density was compared with 44 bulk chalcogenide glasses. It was 5% low on average and 12% low at worst, and a change between any two was off by 4.4% (root mean square). Between like glasses of one series it did no better than keeping the volume of an atom constant. The error follows the composition, for a reason that is unchecked. Ge–As–Se glasses with at most 25% Ge and at least 60% Se were 6 to 10% too light and GeS₂ 12%, while selenides with 33 to 40% Ge were within 2%, glasses with Ga within about 3%, and tellurides 0 to 5% too light. The number density is the same quantity over the known mean mass, so it has the same errors. No deposited film was compared, and nor was any gap, formation energy or coordination number.", "properties": {"density": {"bar": "met", "least_change_taken_as_resolved": "13%"}, "number density": {"bar": "met", "least_change_taken_as_resolved": "13%"}}}, "density_g_per_cm3": {"mean": 4.128, "standard_error": 0.012}, "atoms_per_nm3": {"mean": 35.124, "standard_error": 0.098}, "mean_coordination": {"mean": 2.863, "standard_error": 0.005}, "formation_energy_ev_per_atom": {"mean": -0.269, "standard_error": 0.003}, "r2scan_gap_ev": {"mean": 0.738, "standard_error": 0.09}, "r2scan_gap_without_tail_states_ev": {"mean": 1.376, "standard_error": 0.077}, "hse06_gap_ev": {"mean": 1.137, "standard_error": 0.1}, "hse06_gap_without_tail_states_ev": {"mean": 1.825, "standard_error": 0.085}, "each_glass_density_g_per_cm3": [4.127, 4.153, 4.065, 4.073, 4.113, 4.148, 4.16, 4.159, 4.143, 4.127, 4.173, 4.022, 4.104, 4.102, 4.162, 4.213], "neighbours": {"Ga": {"Ga": {"number": 0.002, "distance_angstrom": 2.824}, "Ge": {"number": 0.005, "distance_angstrom": 2.576}, "S": {"number": 3.246, "distance_angstrom": 2.308}, "Te": {"number": 0.749, "distance_angstrom": 2.638}}, "Ge": {"Ga": {"number": 0.003, "distance_angstrom": 2.576}, "Ge": {"number": 0.267, "distance_angstrom": 2.556}, "S": {"number": 1.852, "distance_angstrom": 2.298}, "Te": {"number": 1.525, "distance_angstrom": 2.694}}, "S": {"Ga": {"number": 1.117, "distance_angstrom": 2.308}, "Ge": {"number": 1.176, "distance_angstrom": 2.298}, "Te": {"number": 0.005, "distance_angstrom": 2.581}}, "Te": {"Ga": {"number": 0.386, "distance_angstrom": 2.638}, "Ge": {"number": 1.453, "distance_angstrom": 2.694}, "S": {"number": 0.007, "distance_angstrom": 2.581}, "Te": {"number": 0.531, "distance_angstrom": 2.875}}}, "small_cells": {"asked": 6, "relaxed": 6, "with_hse06": 6, "whose_relaxation_ended_early": 0, "with_crystalline_order": 0}, "run_times": ["a learned potential's quench at 0.5 K/ps in LAMMPS, 4 melts to a run, 4 runs (400 to 401 atoms): 5,270 to 5,326 s each on 4 vCPUs (AMD EPYC).", "a learned potential's quench of 6 small cells in LAMMPS (79 atoms): 298 s on 4 vCPUs (Intel Xeon).", "r²SCAN-D3 relaxation, 6 runs (79 to 81 atoms): 78 to 659 s each on 16 vCPUs (AMD EPYC, Intel Xeon).", "r²SCAN-D3 single point, 6 runs (79 to 81 atoms): 8 to 22 s each on 16 vCPUs (AMD EPYC, Intel Xeon).", "HSE06 single point, 6 runs (79 to 81 atoms): 25 to 54 s each on 16 vCPUs (AMD EPYC, Intel Xeon)."]}